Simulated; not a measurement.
{"formula": "Sb2S3", "space_group": "Pnma", "property": "a dopant's or impurity's charge states, levels and formation energy", "of": {"defect": "Ce on Sb's site", "site": ["Sb", "4c", 0.3524, 0.25, 0.9652]}, "series": ["Guests on Sb's site in Sb2S3 (Pnma)", "Ce on Sb's site in different crystals"], "results": {"r²SCAN+rVV10": {"method": {"name": "r²SCAN+rVV10 supercell at one k-point, searched from several starting structures in PBEsol, corrected for its size, and set against HSE06's band edges", "program": "VASP 6.6.1 for the supercells and the alignment of the band edges, and our DFT code for the host's permittivities, gap in HSE06 and competing phases, with our own scripts for the search, the relaxations and the size correction", "known_error": "Levels of a 4f shell weren't checked against measurement. In r²SCAN, Eu's lay 1.1 and 2.9 eV nearer the valence band, in two crystals, than an empirical model of spectra puts them. Formation energies were checked only for 8 interstitial 3d metals in Si, and were 0.43 eV (16%) from measured ones on average, and mostly too low.", "formation_energies": "They are VASP's, and aren't shifted to our DFT code's, since no repeat in that code gave one. Only one of the host's elements is set by our DFT code's formation energy of the host. VASP's PAW files here are lighter, and on 247 binary compounds such files' formation energies differed from our DFT code's by 2% on average, but by up to 0.6 eV an ion in oxides."}, "values": {"stable_charges": null, "transition_levels": null, "formation_energy_with_fermi_level_at_valence_band_top_eV": null, "formation_energy_with_fermi_level_in_mid_gap_eV": null}}, "HSE06": {"method": {"name": "HSE06 supercell at one k-point, with the atoms relaxed from where r²SCAN+rVV10 left them after a search in PBEsol, and corrected for its size", "program": "Our DFT code, after the semilocal runs in VASP 6.6.1, with our own scripts for the search, the relaxations and the size correction", "known_error": "Levels of a 4f shell weren't checked against measurement. In r²SCAN, Eu's lay 1.1 and 2.9 eV nearer the valence band, in two crystals, than an empirical model of spectra puts them."}, "values": {"stable_charges": null, "transition_levels": null}}, "DD-RSH-CAM": {"method": {"name": "DD-RSH-CAM supercell at one k-point, with the atoms relaxed from where r²SCAN+rVV10 left them after a search in PBEsol, and corrected for its size", "program": "Our DFT code, after the semilocal runs in VASP 6.6.1, with our own scripts for the search, the relaxations and the size correction", "known_error": "Levels of a 4f shell weren't checked against measurement. In r²SCAN, Eu's lay 1.1 and 2.9 eV nearer the valence band, in two crystals, than an empirical model of spectra puts them."}, "values": {"stable_charges": null, "transition_levels": null}}}, "agreement": "No functional gave this defect settled charges or levels, so there are none to compare.", "explaining_quantities": {"about": "These are for the first supercell, and the charges that came out stable, except those whose energy is only an estimate. Each functional relaxes from the last one's structure, and stops once it's predicted to gain under 8 meV more (16 in r²SCAN, after its first step), so distances may be a few hundredths of an Å off its own minimum, or still the last one's. One k-point can split bonds that should be equal, by as much as 6% for a soft centre in a narrow gap, and so a splitting of that size doesn't show a real distortion. A guest's move off its site may be false too. Orbitals are Kohn–Sham ones at the supercell's one k-point, which misses the band edges, and count from that functional's own valence-band top with no correction for the cell's charge, so they aren't transition levels. The nearest atoms needn't all be bonded.", "host_band_edges_on_r²SCAN+rVV10's_structure_with_the_mean_potentials_aligned": {"r²SCAN+rVV10": {"valence_band_top_eV": 0.0, "conduction_band_bottom_eV": 1.45}, "HSE06": {"valence_band_top_eV": -0.23, "conduction_band_bottom_eV": 1.6}}, "r²SCAN+rVV10": {"moments_and_shares": "within VASP's atomic spheres", "nearest_atoms_of_the_replaced_atom_Å": {"S": [2.47, 2.68, 2.68, 2.84, 2.84]}, "by_charge": {"+1": {"is_settled": false, "nearest_atoms_Å": {"S": [2.76, 2.81, 2.82, 2.83, 2.84, 2.92, 2.95]}, "guest_off_its_site_Å": 0.49, "largest_move_of_a_host_atom_Å": 0.23, "the_cell's_moment_μB": 0, "highest_filled_orbital": {"eV": -0.16, "percent_on_the_guest": 4}, "lowest_empty_orbital": {"eV": 0.59, "percent_on_the_guest": 98}}, "0": {"is_settled": false, "nearest_atoms_Å": {"S": [2.88, 2.89, 2.91, 2.92, 2.94, 3.0, 3.01]}, "guest_off_its_site_Å": 0.55, "largest_move_of_a_host_atom_Å": 0.18, "the_cell's_moment_μB": 1, "moment_on_the_guest_μB": 0.98, "highest_filled_orbital": {"eV": 0.94, "percent_on_the_guest": 99}, "lowest_empty_orbital": {"eV": 1.76, "percent_on_the_guest": 17}}, "-4": {"is_settled": false, "nearest_atoms_Å": {"S": [2.79, 2.81, 2.91, 2.92, 2.94, 2.94, 2.96, 3.44]}, "guest_off_its_site_Å": 0.62, "largest_move_of_a_host_atom_Å": 0.75, "the_cell's_moment_μB": 1, "moment_on_the_guest_μB": 0.98, "highest_filled_orbital": {"eV": 1.04, "percent_on_the_guest": 97}, "lowest_empty_orbital": {"eV": 1.59, "percent_on_the_guest": 3}}}}}, "structure": {"host": {"relaxed_in": "r²SCAN+rVV10", "relaxed_by": "our DFT code", "cell": {"a": 11.467, "b": 3.841, "c": 11.223}, "sites": [["Sb", "4c", 0.029, 0.25, 0.1735], ["Sb", "4c", 0.3524, 0.25, 0.9652], ["S", "4c", 0.0497, 0.25, 0.6223], ["S", "4c", 0.2047, 0.25, 0.3092], ["S", "4c", 0.3759, 0.25, 0.561]], "starting_structure": "a calculated one from the Materials Project"}, "defect_in_r²SCAN+rVV10": {"supercell_vectors_Å": [[0.0, 0.0, -11.223], [0.0, -11.467, 0.0], [-11.522, 0.0, 0.0]], "the_16_nearest_atoms_from_the_guest_by_charge_Å": {"+1, not settled": [["S", 0.01, 2.47, -1.23], ["S", -1.91, 1.41, 1.49], ["S", 1.93, 1.41, 1.48], ["S", 1.94, -0.39, -2.03], ["S", -1.93, -0.39, -2.04], ["S", 1.81, -2.19, 0.69], ["S", -1.83, -2.21, 0.7], ["S", 0.0, -1.31, 3.5], ["Sb", -3.87, 0.3, -0.35], ["Sb", 3.88, 0.31, -0.33], ["Sb", 0.0, -3.36, 2.04], ["Sb", -1.87, 3.64, 0.41], ["Sb", 1.88, 3.65, 0.4], ["Sb", 1.9, 1.63, -3.5], ["Sb", -1.91, 1.63, -3.52], ["Sb", 0.03, 2.43, 3.8]], "0, not settled": [["S", -1.97, 1.5, 1.46], ["S", 0.03, 2.58, -1.31], ["S", 2.01, 1.5, 1.46], ["S", -1.97, -0.38, -2.12], ["S", 2.0, -0.39, -2.12], ["S", 1.87, -2.25, 0.64], ["S", -1.86, -2.28, 0.64], ["S", 0.01, -1.33, 3.41], ["Sb", -3.86, 0.34, -0.42], ["Sb", 3.87, 0.34, -0.41], ["Sb", 0.01, -3.4, 1.96], ["Sb", -1.84, 3.68, 0.31], ["Sb", 1.88, 3.68, 0.29], ["Sb", 1.92, 1.65, -3.56], ["Sb", -1.9, 1.65, -3.57], ["Sb", 0.04, 2.47, 3.7]], "-4, not settled": [["S", 1.77, -2.11, 0.47], ["S", -1.79, -2.12, 0.44], ["S", -1.97, 1.57, 1.45], ["S", 1.98, 1.58, 1.44], ["S", 1.98, -0.24, -2.16], ["S", -1.97, -0.23, -2.17], ["S", 0.01, 2.68, -1.26], ["S", -0.01, -1.13, 3.25], ["Sb", -0.02, -3.22, 1.79], ["Sb", -3.84, 0.45, -0.46], ["Sb", 3.87, 0.46, -0.42], ["Sb", 1.83, 3.78, 0.28], ["Sb", -1.83, 3.79, 0.32], ["Sb", 1.48, -3.7, -1.96], ["Sb", 0.04, 2.46, 3.7], ["Sb", 1.89, 1.78, -3.61]]}}}, "notes": {"on all the methods": ["Charges from +1 to −4 were calculated, in a supercell of 60 atoms whose images lie 11.2 Å apart. There, at one mean-value k-point, away from Γ, VASP relaxed 43 defect structures with PBEsol, and then, with r²SCAN+rVV10, the best at each charge that the defect held. A relaxation stops, often at its first step in the second functional, once it is predicted to gain under 4 meV more in the first or 8 meV in the second (16 after its first step), and that gain is counted. One that runs out of steps may have up to 50 meV left. The size correction (after Kumagai and Oba) uses a static permittivity of 11 to 126 by axis. Each of two sites of Sb had its own search through the charges. The numbers here are for the site Sb2, on which the defect costs least in PBEsol at a charge of +1.", "An element's sites are numbered in the order in which the structure lists them.", "Every value leaves out spin–orbit coupling, which in r²SCAN+rVV10 narrows the host's gap by 0.06 eV (4%).", "The host was relaxed with its symmetry kept. On a coarser k-mesh that both codes took, VASP's gap with the supercell's PAW files differs from our DFT code's in HSE06 by −0.042 eV (−2.3%), and in DD-RSH-CAM by −0.082 eV (−4.5%). The conduction-band bottom is set by our DFT code's gap, so depths below it from VASP's cells would change by as much against VASP's own.", "DD-RSH-CAM's share of exact exchange comes from the electronic permittivity in r²SCAN, and wasn't made self-consistent. Fitted to the screening in the random-phase approximation on r²SCAN's bands, its inverse range is 1.24 Å⁻¹.", "The search can miss a lower structure. In the quickest 59 settled defects of a random sample, twelve further random starting structures at each charge that they held lowered the least energy at some Fermi level by over 0.1 eV in 8, in r²SCAN's first supercell, and by up to 1.3 eV (26% of that gap). This record's search had no such random structures.", "These energies are the first supercell's alone, at one k-point. ", "To scale any error here, 0.1 eV is 5.5% of this crystal's gap in HSE06. The tests and other runs of ours that the methods' notes cite mostly used earlier builds of the programs."], "on r²SCAN+rVV10": ["The band edges are HSE06's, by our DFT code, 1.8 eV apart, with the top placed by VASP. Aligned by the mean electrostatic potential, HSE06's valence-band top lies 0.23 eV below r²SCAN+rVV10's, and its conduction-band bottom 0.15 eV above r²SCAN+rVV10's, whose gap is 1.45 eV with the supercell's settings. Unless it is said below, a deep level stays put while those edges move, so its depth changes by that edge's shift.", "The defect's levels aren't settled, since at a charge of −2 a rearrangement reached the far half of the cell. Started from the same rearrangement, the perfect supercell gains nothing that matters in PBEsol, so the rearrangement is the defect's own, and reaches too far for this cell.", "The study goes on without counting those runs of the defect, so none of the numbers below is settled. That leaves no calculated state at a charge of −2, though one there may be stable. It may lie far lower, so any formation energy below may be far too high, and any charge beyond those that were calculated is a guess. As the Fermi level rises through the gap, the defect's charge goes from +1 to 0, then −4. (+1/0) lies 0.67 eV above the valence-band top and 1.15 eV below the conduction-band bottom. (0/−4) isn't settled: at a charge of −2, a state that holds its hole may be missing. The charge of 0 may not be stable at all, since the state at a charge of −2 may lie lower. A missing state could only deepen the donor level.", "At a charge of +1, it has 7 S at 2.76 to 2.95 Å, where Sb had 5 S at 2.47 to 2.84 Å, and lies 0.5 Å off the site. At a charge of 0, with one unpaired electron and 96% of the atoms' spin on one Ce, it has 7 S at 2.88 to 3.01 Å, where Sb had 5 S at 2.47 to 2.84 Å, and lies 0.6 Å off the site. At a charge of −4, with one unpaired electron and 96% of the atoms' spin on one Ce, it has 7 S at 2.79 to 2.96 Å, where Sb had 5 S at 2.47 to 2.84 Å, and lies 0.6 Å off the site, and 2 Sb atoms have moved 0.7 Å away from the defect's site.", "Formation energy, not settled: 0.39 eV with the Fermi level in mid-gap (−0.29 eV at the valence-band top and −1.40 eV at the conduction-band bottom), under the conditions of growth that favour the defect most, with chemical potentials, counted from the elements at 0 K, of −5.33 eV for Ce and 0.00 eV for Sb, in equilibrium with elemental Sb and solid Ce₃S₅ (structure by analogy). Where the energy is below zero, the defect would form until it had moved the Fermi level.", "At a charge of −4 the defect can capture a hole from the valence-band top, which frees 1.08 eV. Its luminescence isn't settled, since its levels aren't, so these numbers are only for information. The atoms then move, by 4.1 amu^½ Å in mass-weighted distance, and give 0.22 eV to phonons, so the emission peaks at 0.86 eV. By the forces that set off that motion, the phonons' mean energy is 18 meV, and so the Huang–Rhys factor is 12. That makes the band 0.15 eV wide at half its height in the cold, and 0.26 eV at 300 K. The two states' parabolas cross 0.85 eV up, which is the classical barrier to capture without light. Any error in HSE06's gap passes into these energies. This capture is at the level (−3/−4), 1.08 eV above the valence-band top and 0.74 eV below the conduction-band bottom. That isn't among the levels above, since the state at a charge of −3 misses being stable by 0.30 eV where it comes nearest. In that state, with two unpaired electrons and 65% of the atoms' spin on one Ce, it has 7 S at 2.83 to 2.96 Å, where Sb had 5 S at 2.47 to 2.84 Å, and lies 0.6 Å off the site, and 2 Sb atoms have moved 0.6 to 0.7 Å away from the defect's site.", "At a charge of −3 at least one starting structure didn't settle, or moved atoms too far out for this cell, and is left out. Where Ce has a partly filled d or f shell, its levels are less sure, since r²SCAN misplaces such a shell. Spin–orbit coupling is left out, though it is strong in the f shell of Ce. The search stops at a charge of −4, though the defect may have room for more electrons. So a level may be missing, and the formation energy too high where the Fermi level is high. Runs beyond it were made, but some didn't settle or moved atoms too far out for this cell.", "The levels on the other site are only for information, and are from r²SCAN+rVV10's energies, counted from HSE06's valence-band top. On Sb1 it costs 0.08 eV less in mid-gap, and has (+1/0) at 0.59 eV.", "These further numbers aren't settled. A state at a charge of −2 isn't counted, since a rearrangement reached the far half of the cell. If it is counted, then by r²SCAN+rVV10's own states, at +1, 0, −1, −2, −3 and −4, (0/−2) lies 0.55 eV below the conduction-band bottom, (−2/−4) lies 0.35 eV below the conduction-band bottom and (−2/−3) lies 0.05 eV inside the conduction band.", "The chemical potentials rest on energies at 0 K in r²SCAN+rVV10, by our DFT code, of the elements, the host and any competing phases, each relaxed within its symmetry and searched for lower magnetic states in small cells. Those phases were picked from lists of known and predicted crystals by earlier calculations and learned potentials' estimates, so one may have been missed. Unmeasured cells that seem to be only the host with a little of the guest weren't counted.", "The potentials depend on a compound of which our lists have no measured structure. If it isn't really so stable, the defect would usually cost less.", "Only the nearest neighbours are listed, so longer bonds may be left out."], "on HSE06": ["The defect's levels aren't settled, since at a charge of −2 a rearrangement reached the far half of the cell. Started from the same rearrangement, the perfect supercell gains nothing that matters in PBEsol, so the rearrangement is the defect's own, and reaches too far for this cell. The study goes on without counting those runs of the defect, so none of the numbers below is settled. That leaves no calculated state at a charge of −2, though one there may be stable. It may lie far lower, so any formation energy below may be far too high, and any charge beyond those that were calculated is a guess.", "Our DFT code then relaxed the perfect cell and seven of the defect's structures in HSE06, on the same lattice but without dispersion forces. The perfect cell's atoms moved by up to 0.03 Å, which gained 0.14 eV, and the defect's structures were given the same moves beforehand. The valence-band top and the gap of 1.84 eV are HSE06's by our DFT code for the crystal's own cell, whose atoms were relaxed likewise, but on a k-mesh and with its symmetry kept. That widened the gap by 0.01 eV.", "At each structure's end our DFT code searched for a lower electronic state, with the net spin free. The atoms were held in that search, so it can miss a state that is lower only once they have moved. At a charge of −1 the state that counts is that search's, with opposed moments and no net spin, and lies 0.91 eV below the state with no net spin from which the search began, which is part of its gain on relaxing.", "Its levels in HSE06 aren't settled, since not every run finished soundly.", "Counting from the valence-band top, the study from r²SCAN+rVV10's energies, in HSE06's gap of 1.83 eV on r²SCAN's structure, has (+1/0) at 0.67 eV; (0/−4) unsettled at 1.38 eV.", "These further numbers aren't settled. A state at a charge of −2 isn't counted, since a rearrangement reached the far half of the cell before the hybrid's own relaxation. A state at a charge of −4 isn't counted, since in the hybrid even the atoms far from the defect moved a long way. If they are counted, then by HSE06's own states, at +1, 0, −1, −2, −3 and −4, (0/−2) lies 0.52 eV below the conduction-band bottom, and (−2/−4) lies 0.39 eV below the conduction-band bottom."], "on DD-RSH-CAM": ["The defect's levels aren't settled, since at a charge of −2 a rearrangement reached the far half of the cell. Started from the same rearrangement, the perfect supercell gains nothing that matters in PBEsol, so the rearrangement is the defect's own, and reaches too far for this cell. The study goes on without counting those runs of the defect, so none of the numbers below is settled. That leaves no calculated state at a charge of −2, though one there may be stable. It may lie far lower, so any formation energy below may be far too high, and any charge beyond those that were calculated is a guess.", "Our DFT code then relaxed the perfect cell and seven of the defect's structures in DD-RSH-CAM, on the same lattice but without dispersion forces. The perfect cell's atoms moved by up to 0.03 Å, which gained 0.10 eV, and the defect's structures were given the same moves beforehand. The valence-band top and the gap of 1.81 eV are DD-RSH-CAM's by our DFT code for the crystal's own cell, whose atoms were relaxed likewise, but on a k-mesh and with its symmetry kept. That widened the gap by 0.01 eV. DD-RSH-CAM's share of exact exchange falls from 100% at short range to 9% at long range, which is the inverse of the crystal's electronic permittivity, and is half way between at 0.4 Å.", "At each structure's end our DFT code searched for a lower electronic state, with the net spin free. The atoms were held in that search, so it can miss a state that is lower only once they have moved. At a charge of −1 the state that counts is that search's, with two unpaired electrons, and lies 1.05 eV below the state with no net spin from which the search began, which is part of its gain on relaxing. At a charge of −3 the state that counts is that search's, with two unpaired electrons, and lies 1.26 eV below the state with no net spin from which the search began, which is part of its gain on relaxing.", "Its levels in DD-RSH-CAM aren't settled, since not every run finished soundly.", "Counting from the valence-band top, the study from r²SCAN+rVV10's energies, in HSE06's gap of 1.8 eV, has (+1/0) at 0.67 eV; (0/−4) unsettled at 1.38 eV. That puts (+1/0) 1.15 eV below HSE06's conduction-band bottom.", "These further numbers aren't settled. A state at a charge of −2 isn't counted, since a rearrangement reached the far half of the cell before the hybrid's own relaxation. A state at a charge of −4 isn't counted, since in the hybrid even the atoms far from the defect moved a long way. If they are counted, then by DD-RSH-CAM's own states, at +1, 0, −1, −2, −3 and −4, (0/−2) lies 0.51 eV below the conduction-band bottom, and (−2/−4) lies 0.37 eV below the conduction-band bottom."]}, "run_times": ["HSE06 single point, with a search for lower states, in our DFT code (60 atoms): 132 s on 8 vCPUs (AMD EPYC).", "HSE06 relaxation, with a search for lower states, in our DFT code (60 atoms): 11 s on one H100.", "HSE06 band edges of the host in our DFT code, 2 runs (20 atoms): 21 to 49 s each on 16 vCPUs (AMD EPYC, Intel Xeon).", "HSE06 relaxation of the host's own cell in our DFT code (20 atoms): 162 s on 8 vCPUs (Intel Xeon).", "HSE06 relaxation, with a search for lower states, in our DFT code, 7 runs (60 atoms): 1,313 to 4,056 s each on 8 vCPUs (Intel Xeon).", "DD-RSH-CAM single point, with a search for lower states, in our DFT code (60 atoms): 189 s on 8 vCPUs (AMD EPYC).", "DD-RSH-CAM relaxation, with a search for lower states, in our DFT code, 8 runs (60 atoms): 157 to 11,480 s each on 8 vCPUs (AMD EPYC, Intel Xeon).", "DD-RSH-CAM band edges of the host in our DFT code, 2 runs (20 atoms): 25 to 55 s each on 16 vCPUs (AMD EPYC, Intel Xeon).", "DD-RSH-CAM relaxation of the host's own cell in our DFT code (20 atoms): 129 s on 8 vCPUs (AMD EPYC)."]}